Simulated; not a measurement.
{"film": "amorphous In–Zn oxide (In:Zn = 2:1)", "defect": "one added F", "series": "Added F atoms in amorphous In–Zn oxide (In:Zn = 2:1), from site to site", "method": "Plane-wave PAW DFT in our DFT code, at the one k-point (¼, ¼, ¼) and at the film's own fixed lattice. r²SCAN found the structures, with the middle of a smooth cutoff at 330 eV in the searches and then at 540 eV. HSE06, DD-PBE0 and HISS are single points at those structures, at 510 eV. DD-PBE0 has 1/ε∞ = 0.246 of exact exchange, by the film's calculated ε∞, and HISS is a double range-separated hybrid. An even number of electrons was relaxed without spin, and then tested for a lower magnetic state in r²SCAN, but not in the hybrids. \"HSE06, relaxed\" is no single point, but has each structure converged again in HSE06. At each charge DFT relaxed starting structures about the site. Where a first round of those gave a form of the wanted sort, with an even number of electrons, a learned potential proposed more. The lowest form of that sort was taken, which needn't be the lowest in the cell. Where hops were searched, it then settled, step by step, into any lower minimum that it reaches with its charge kept, either over less than 0.2 eV or, if that minimum is no hop away, by a way no higher than its lowest hop. The film wasn't annealed about it. Only the ion F⁻ was searched, between the film's atoms or in the place of an O that it pushes out. The first starts lay within about 3.5 Å of the chosen O, and were followed wherever they relaxed to. A formation energy has the Fermi level at the same method's conduction edge, counts F from ½F₂ at rest, and has Kumagai and Oba's correction for a charge's images. The edges are from a 2×2×2 mesh through Γ. Electrons that spread over more than a quarter of the atoms are the band's, and give no value. Atoms' charges and spins, lengths and harmonic wavenumbers are r²SCAN's, the last with all but the defect's own atoms held. A free energy adds the ideal gases, those atoms' modes and an O₂'s spin states, less the chosen O's three modes for each O of the film that those atoms include or replace, and no other change in the film's vibrations or edges. To see whether the glass itself had relaxed, each of r²SCAN's forms was undone and relaxed, which can miss a gain. A form one hop away wasn't, and may include one. It's the end of a hop that was recorded, and others may end lower. In, Ga and Zn count as bonded to O, F or N within 2.65, 2.35 and 2.5 Å, and to Cl within 0.35 more. Two anions are bonded within 2.1 Å, or 2.3 with Cl. A metal's count of O leaves out an added O₂. Its bond to O is broken or made if it passes that length by 0.15 Å on both sides. Coordinates are in Å from the middle of the defect's anions, or from the O that has most of a lone hole, as are a form's distances to the chosen site and to other forms. The film's change leaves out any atom that is added or taken out, with its bonds.", "film's_making": "The film is modelled by 8 cubic, periodic and stoichiometric cells of 168 atoms, with no surface and no hydrogen of their own. A learned potential cooled each from a melt, at 30 K/ps from 1,900 to 700 K, at no pressure. Most compositions were cooled more slowly, but those like this one then tend to crystallise. r²SCAN relaxed the cells to zero pressure, though a cube keeps a shear stress of about 1 GPa, and aged them: it put a vacancy (neutral, and +2) or a proton at each O, or a hydride beside each metal atom, relaxed, undid that and relaxed again, and kept any form that was over 0.04 eV lower with no O–O or metal–metal bond. A wider search can still find lower ones. A sputtered or ALD film isn't made so, and its structure may differ.", "known_errors": "At 30 sites of ten such defects in three compositions, r²SCAN's search was repeated with up to twice the starts and other random shakes. Of their 55 forms, 51 kept their energy within 0.05 eV. The other four differed by 0.3 to 0.5 eV (20 to 35% of r²SCAN's mean gap), two each way, so a search can miss a lower form. In cells four times as large, relaxed again in r²SCAN at the lower cutoff and with no new search, 55 formation energies moved by 0.13 eV, and 39 levels by 0.12 (root mean squares; both about 9% of that gap). Those of charged added O, of two holes and of two trapped electrons moved by up to 0.5. At the same structures, 16 r²SCAN levels differed in VASP by 0.04 eV, and 47 formation energies by 0.08 (root mean squares; 3 and 6% of that gap).", "lab_check": "No energy or level of this defect in an amorphous film was compared with a measurement, so those and their trends with composition are unchecked. In crystals, the enthalpies of making ZnF₂ and GaF₃ from their metals' oxides and F₂, with O₂ given off, were compared with measured ones, at 298 K and with r²SCAN's harmonic modes. HSE06's were 2.5% off (0.05 eV for each F; a root mean square), within our bar of 0.2 eV, r²SCAN's and DD-PBE0's 3%, and HISS's 6%. HSE06's gap of amorphous InGaZnO₄ is 21% under measured ones, and DD-PBE0's and HISS's are 8 to 9% over.", "cell": {"atoms": "In48 Zn24 O96", "side_Å": 13.01, "film's_density_g/cm³": 6.48}, "site": "cell 7, site 147, an O that was chosen at random, apart from its cell's others", "cell's_gap_eV": {"r²SCAN": 0.91, "HSE06": 1.94, "DD-PBE0": 2.59, "HISS": 2.83, "HSE06, relaxed": 2.01}, "calculated_static_permittivity_in_the_correction": 14.2, "charges": [{"charge": "−1", "starting_structures": "45", "it_is": "a fluoride ion", "its_anions": [{"atom": "F", "its_metals_(and_how_many_O_each_has)": "Zn at 2.05 Å (3 O), In at 2.25 Å (5 O), Zn at 2.34 Å (4 O)", "Bader_charge_e": -0.8}], "from_the_chosen_site_Å": 3.77, "film's_change": {"furthest_move": "O by 1.00 Å", "move_over_0.5_Å": "1 O and 1 In", "bonds_broken": "1 In–O and 1 Zn–O", "bonds_made": "1 In–O"}, "atoms_within_3.5_Å_xyz": "F 0.00 0.00 0.00; Zn 1.67 1.18 -0.07; In -0.66 -0.35 2.12; Zn 0.38 -2.31 0.08; O 0.39 2.65 -0.13; In -2.42 0.90 -0.73; O -1.32 -2.08 1.16; O -2.07 1.16 1.35; O 1.37 -1.23 2.12; O 1.75 -1.97 -1.12; O -0.17 0.44 -2.83; O -2.56 -0.87 -1.69; In 1.68 -0.61 -2.72; O 0.32 1.32 2.98; O 2.93 0.52 -1.42; In -0.53 2.90 1.71", "its_own_atoms'_wavenumbers_cm⁻¹": [339, 257, 215], "formation_energy_eV": {"r²SCAN": -2.93, "HSE06": -2.85, "DD-PBE0": -3.15, "HISS": -3.59, "HSE06, relaxed": -2.88}, "of_which_the_images'_correction_in_r²SCAN_eV": 0.08, "to_add_for_a_free_energy_eV": {"against": "1 bar of F₂", "100 °C": 0.32}}], "note_on_the_runs": "A run of rough relaxations has up to four, with the time of all and the steps of the longest.", "run_times": ["rough r²SCAN relaxations of a search, in our DFT code, 14 runs (168 to 169 atoms): 61 to 1,678 s each on 4 vCPUs (AMD EPYC, Intel Xeon).", "relaxations with a learned potential, and not DFT (169 atoms): 7 s on one shared H100.", "r²SCAN relaxation and single point, in our DFT code, 2 runs (168 to 169 atoms): 189 to 208 s each on 8 vCPUs (AMD EPYC).", "single points in HSE06, DD-PBE0, HISS, with the search for lower states, in our DFT code (169 atoms): 59 s on one H100.", "HSE06 relaxation and single point, in our DFT code (169 atoms): 23 s on one H100.", "r²SCAN force constants by finite differences, in our DFT code, 2 runs (168 to 169 atoms): 159 to 370 s each on 8 vCPUs (AMD EPYC, Intel Xeon).", "the molecule F₂ in each method, with its modes, in our DFT code (2 atoms): 208 s on 8 vCPUs (AMD EPYC 9755).", "single points in HSE06, DD-PBE0, HISS, with the search for lower states, in our DFT code (168 atoms): 51 s on one H200.", "HSE06 relaxation and single point, in our DFT code (168 atoms): 23 s on one H200.", "single points in r²SCAN, HSE06, DD-PBE0, HISS, with the search for lower states, in our DFT code (168 atoms): 124 s on one H200.", "single points in HSE06, with the search for lower states, in our DFT code (168 atoms): 36 s on one H200."]}